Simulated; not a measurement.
{"formula": "MnP4O12", "space_group": "C2/c", "property": "effective masses", "method": {"name": "r²SCAN+U without spin–orbit coupling or phonons, as the bare bands' conductivity masses, averaged over each edge's carriers at 300 K", "program": "The DFT code and BoltzTraP2 26.3.1"}, "notes": ["A carrier's mass is the harmonic mean over directions.", "The distance to the next band is the least at one k-point, among the states within 0.1 eV of the edge.", "The moments are held in their order, which a real crystal may have lost at 300 K. Another order, even of nearly the same energy, can halve or double a heavy mass.", "Values are capped at 50 mₑ. A heavier mass is only rough, and the interpolation's noise can make it far too light.", "These masses can depend strongly on the U, and with the same U two codes differed by a quarter in one of our tests. Real carriers in such a crystal may hop as small polarons, which are left out.", "Coordinates of k are in the reciprocal axes of the conventional cell.", "The remaining notes are on the crystal's structure and ground state.", "In our tests on oxides, the gap in r²SCAN with a U missed measured ones by 0.5 eV on average, and was about as often too wide as too narrow.", "r²SCAN+U can choose the wrong magnetic order, or give one to a crystal that really has none."], "caution": "Some of these results are doubtful; see the notes after them.", "structure": {"cell": {"a": 11.639, "b": 8.092, "c": 9.482, "beta": 116.45}, "sites": [["Mn", "4c", 0.25, 0.25, 0], ["P", "8f", 0.0031, 0.2424, 0.4695], ["P", "8f", 0.1863, 0.0069, 0.6976], ["O", "8f", 0.0253, 0.3922, 0.4035], ["O", "8f", 0.0647, 0.1003, 0.1654], ["O", "8f", 0.0726, 0.2315, 0.9328], ["O", "8f", 0.1387, 0.1536, 0.5765], ["O", "8f", 0.2192, 0.4035, 0.8342], ["O", "8f", 0.2412, 0.0715, 0.8631]], "relaxed_in": "r²SCAN+U (U = 1.7 eV on Mn)", "starting_structure": "a calculated one from the Alexandria database"}, "values": {"electron_mass_mₑ": 3.1, "electron_masses_by_direction_mₑ": {"along c": 1.9, "along b": 2.3, "normal to the bc plane": "over 50"}, "electron_density_of_states_mass_mₑ": 4.8, "effective_density_of_conduction_states_at_300_K_per_cm3": 2.6e+20, "conduction_bottom_at": "Γ", "distance_to_the_next_conduction_band_of_its_spin_eV": 0.4, "hole_mass_mₑ": 7.5, "hole_masses_by_direction_mₑ": {"along c": 2.6, "along b": "over 50", "normal to the bc plane": "over 50"}, "hole_density_of_states_mass_mₑ": 13, "effective_density_of_valence_states_at_300_K_per_cm3": 1.2e+21, "valence_top_at": "near k = (0.08, 0.67, −0.01)", "distance_to_the_next_valence_band_of_its_spin_eV": 0.1}, "ground_state": {"method": "r²SCAN+U", "program": "dft", "energy_above_hull_meV_per_atom": 65, "magnetic_order": "antiferromagnetic"}, "notes_on_the_results": {"notes": ["Electrons, whose edge lies at Γ: 1.93 mₑ along c, 2.27 along b and 150 normal to the bc plane, with a harmonic mean of 3.11. Their density-of-states mass, with all bands and valleys, is 4.75 mₑ. At the edge's own wavevector, the next band of its spin lies 0.57 eV higher. Among the states within 0.1 eV of the edge, that vertical distance falls to about 0.40 eV.", "Holes, whose edge lies at a point near k = (0.08, 0.67, −0.01): 2.58 mₑ along c, 120 along b and 190 normal to the bc plane, with a harmonic mean of 7.49. Their density-of-states mass, with all bands and valleys, is 13.0 mₑ. At the edge's own wavevector, the next band of its spin lies 0.52 eV lower. Among the states within 0.1 eV of the edge, that vertical distance falls to about 0.10 eV.", "The gap of these bands, 0.82 eV, is well under HSE06's, 1.98, but HSE06 can overstate the gaps of such compounds, so either may be the nearer.", "The remaining notes are on the crystal's structure and ground state.", "The crystal's relaxation began in space group P-1 with 34 atoms in the primitive cell, and ended within 0.03 Å of the higher symmetry of space group C2/c.", "Another structure of this formula, one from the Materials Project in space group Pbcn, lies 33 meV per atom below the crystal."], "on_the_method": {"known_error": "We have no test on magnets or on bands as narrow as its electrons' and holes', whose masses depend strongly on the functional and the U, and whose real carriers often hop as small polarons."}}, "run_times": {"this_property": ["r²SCAN+U single point with band energies, 6 runs (34 atoms, 112 k-points, spin-polarised): from 48 s (bands at 1 k-point) to 4.1 min (bands at 320 k-points) on 16 vCPUs, summing to 12 min.", "BoltzTraP2, band interpolation and Boltzmann transport (34 atoms, 10 bands, 612 irreducible k-points): 8 s on 4 vCPUs (AMD EPYC).", "Together these used 3.2 vCPU-hours."]}}